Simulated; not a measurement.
{"material": "amorphous In₀.₆Si₀.₄O₁.₄₆N₀.₁₆ on 4H-SiC", "family": "amorphous insulators on GaN and silicon carbide", "design": {"channel": "4H-SiC", "host": "In", "guest": "Si", "share": 0.4, "nitrogen": 0.1}, "what": "one periodic stack of amorphous In₀.₆Si₀.₄O₁.₄₆N₀.₁₆ and 4H-SiC(0001), with two interfaces", "formula": "In26C120H24N8O73Si137", "method": "Quenched from the melt with the learned potential PET-MAD, and partly relaxed in r²SCAN with the channel's inner planes held. The barriers use this stack's line-up, HSE06 edges for the channel, and dielectric-dependent PBE0 edges for the vibrating glass. The channel is two mirrored halves, whose backs are capped with hydrogen and face each other across a gap.", "check_against_measurements": {"summary": "Barriers for holes were compared with 18 photoemission values from three groups, mostly of simple oxides on GaN. A change of insulator within one group's values was 0.63 eV off, against 1.03 eV for predicting no change, but among the metal oxides alone it was hardly better than predicting no change. Barriers for electrons failed the same check (1.6 eV off, no better than no change), and oxynitrides, the interface's own dipole and the other properties are unchecked.", "properties": {"barrier for holes": {"bar": "missed, with an error in a change of 0.63 eV, where 0.5 was allowed and predicting no change gives 1.03", "least_change_taken_as_resolved": "0.65 eV"}}, "failed": {"barrier for electrons": "an error in a change of 1.63 eV, against a bar of 0.50 and 1.60 for predicting no change"}}, "caveats": ["By our own rule, a cell is partly crystallised if its cations' strongest Bragg peak is over half a perfect crystal's. Glassy ones have 0.15 to 0.4 of it, and some lie between.", "The hybrid's gaps of these glasses can miss those of real films by about 2 eV either way. Silica's is 9.9 eV against a measured 8.9 (Afanas'ev and Stesmans, 2000), and MgO's barriers on GaN are 2.3 eV for holes and 0.1 for electrons, against a measured 1.2 and 2.8 (Supardan and colleagues, 2019)."], "caution": "Some of these results are doubtful; see the notes after them.", "quench_ps": 13.8, "partly_crystallised": false, "strongest_bragg_peak_of_the_cations": 0.269, "barriers_ev": {"electrons": -2.487, "holes": 3.154}, "r2scan_gap_at_one_k_point_ev": 0.129, "largest_force_left_ev_angstrom": 0.33, "structure_from_learned_potential": {"lattice_angstrom": [[9.228, 5.328, 0.0], [-9.228, 5.328, 0.0], [0.0, 0.0, 46.736]], "sites_fractional": [["Si", 0.9919, 0.505, 0.587], ["Si", 0.1664, 0.8392, 0.5876], ["Si", 0.9996, 0.005, 0.5867], ["Si", 0.165, 0.338, 0.5886], ["Si", 0.3295, 0.6679, 0.5863], ["Si", 0.3335, 0.168, 0.5866], ["Si", 0.4965, 0.5011, 0.5873], ["Si", 0.6636, 0.8322, 0.5866], ["Si", 0.5022, 0.0013, 0.5849], ["Si", 0.6648, 0.337, 0.5852], ["Si", 0.8287, 0.669, 0.5862], ["Si", 0.8328, 0.1719, 0.5868], ["C", 0.1636, 0.6707, 0.5738], ["C", 0.3337, 0.0019, 0.5729], ["C", 0.167, 0.1715, 0.5741], ["C", 0.3296, 0.501, 0.5732], ["C", 0.4984, 0.833, 0.5727], ["C", 0.4967, 0.3341, 0.5731], ["C", 0.6629, 0.6678, 0.5724], ["C", 0.8309, 0.0024, 0.5736], ["C", 0.6666, 0.17, 0.5725], ["C", 0.8293, 0.5032, 0.5715], ["C", 0.9994, 0.8372, 0.5735], ["C", 0.9997, 0.3382, 0.5738], ["Si", 0.1658, 0.6674, 0.5331], ["Si", 0.3331, 0.0001, 0.5325], ["Si", 0.1669, 0.168, 0.5331], ["Si", 0.3323, 0.4998, 0.533], ["Si", 0.4997, 0.8327, 0.5325], ["Si", 0.4993, 0.3336, 0.5327], ["Si", 0.6658, 0.6666, 0.5326], ["Si", 0.8328, 0.0002, 0.5329], ["Si", 0.6671, 0.1675, 0.5323], ["Si", 0.8329, 0.5007, 0.5321], ["Si", 0.9999, 0.8338, 0.533], ["Si", 0.0003, 0.3344, 0.5331], ["C", 0.1667, 0.5, 0.5191], ["C", 0.3333, 0.8333, 0.5191], ["C", 0.1667, 1.0, 0.5191], ["C", 0.3333, 0.3333, 0.5191], ["C", 0.5, 0.6667, 0.5191], ["C", 0.5, 0.1667, 0.5191], ["C", 0.6667, 0.5, 0.5191], ["C", 0.8333, 0.8333, 0.5191], ["C", 0.6667, 1.0, 0.5191], ["C", 0.8333, 0.3333, 0.5191], ["C", 0.0, 0.6667, 0.5191], ["C", 0.0, 0.1667, 0.5191], ["Si", 0.1667, 0.5, 0.4786], ["Si", 0.3333, 0.8333, 0.4786], ["Si", 0.1667, 1.0, 0.4786], ["Si", 0.3333, 0.3333, 0.4786], ["Si", 0.5, 0.6667, 0.4786], ["Si", 0.5, 0.1667, 0.4786], ["Si", 0.6667, 0.5, 0.4786], ["Si", 0.8333, 0.8333, 0.4786], ["Si", 0.6667, 1.0, 0.4786], ["Si", 0.8333, 0.3333, 0.4786], ["Si", 0.0, 0.6667, 0.4786], ["Si", 0.0, 0.1667, 0.4786], ["C", 0.1667, 0.6667, 0.4651], ["C", 0.3333, 0.0, 0.4651], ["C", 0.1667, 0.1667, 0.4651], ["C", 0.3333, 0.5, 0.4651], ["C", 0.5, 0.8333, 0.4651], ["C", 0.5, 0.3333, 0.4651], ["C", 0.6667, 0.6667, 0.4651], ["C", 0.8333, 0.0, 0.4651], ["C", 0.6667, 0.1667, 0.4651], ["C", 0.8333, 0.5, 0.4651], ["C", 0.0, 0.8333, 0.4651], ["C", 0.0, 0.3333, 0.4651], ["Si", 0.1667, 0.6667, 0.4247], ["Si", 0.3333, 0.0, 0.4247], ["Si", 0.1667, 0.1667, 0.4247], ["Si", 0.3333, 0.5, 0.4247], ["Si", 0.5, 0.8333, 0.4247], ["Si", 0.5, 0.3333, 0.4247], ["Si", 0.6667, 0.6667, 0.4247], ["Si", 0.8333, 0.0, 0.4247], ["Si", 0.6667, 0.1667, 0.4247], ["Si", 0.8333, 0.5, 0.4247], ["Si", 0.0, 0.8333, 0.4247], ["Si", 0.0, 0.3333, 0.4247], ["C", 1.0, 0.5, 0.4114], ["C", 0.1667, 0.8333, 0.4114], ["C", 0.0, 0.0, 0.4114], ["C", 0.1667, 0.3333, 0.4114], ["C", 0.3333, 0.6667, 0.4114], ["C", 0.3333, 0.1667, 0.4114], ["C", 0.5, 0.5, 0.4114], ["C", 0.6667, 0.8333, 0.4114], ["C", 0.5, 1.0, 0.4114], ["C", 0.6667, 0.3333, 0.4114], ["C", 0.8333, 0.6667, 0.4114], ["C", 0.8333, 0.1667, 0.4114], ["Si", 1.0, 0.5, 0.3709], ["Si", 0.1667, 0.8333, 0.3709], ["Si", 0.0, 0.0, 0.3709], ["Si", 0.1667, 0.3333, 0.3709], ["Si", 0.3333, 0.6667, 0.3709], ["Si", 0.3333, 0.1667, 0.3709], ["Si", 0.5, 0.5, 0.3709], ["Si", 0.6667, 0.8333, 0.3709], ["Si", 0.5, 1.0, 0.3709], ["Si", 0.6667, 0.3333, 0.3709], ["Si", 0.8333, 0.6667, 0.3709], ["Si", 0.8333, 0.1667, 0.3709], ["C", 0.1667, 0.6667, 0.3574], ["C", 0.3333, 0.0, 0.3574], ["C", 0.1667, 0.1667, 0.3574], ["C", 0.3333, 0.5, 0.3574], ["C", 0.5, 0.8333, 0.3574], ["C", 0.5, 0.3333, 0.3574], ["C", 0.6667, 0.6667, 0.3574], ["C", 0.8333, 0.0, 0.3574], ["C", 0.6667, 0.1667, 0.3574], ["C", 0.8333, 0.5, 0.3574], ["C", 0.0, 0.8333, 0.3574], ["C", 0.0, 0.3333, 0.3574], ["H", 0.1667, 0.6667, 0.3345], ["H", 0.3333, 0.0, 0.3345], ["H", 0.1667, 0.1667, 0.3345], ["H", 0.3333, 0.5, 0.3345], ["H", 0.5, 0.8333, 0.3345], ["H", 0.5, 0.3333, 0.3345], ["H", 0.6667, 0.6667, 0.3345], ["H", 0.8333, 0.0, 0.3345], ["H", 0.6667, 0.1667, 0.3345], ["H", 0.8333, 0.5, 0.3345], ["H", 0.0, 0.8333, 0.3345], ["H", 0.0, 0.3333, 0.3345], ["Si", 0.0023, 0.5011, 0.9998], ["Si", 0.1677, 0.8335, 0.9983], ["Si", 0.9977, 0.9999, 0.9972], ["Si", 0.1679, 0.3347, 0.9992], ["Si", 0.3354, 0.6645, 0.0003], ["Si", 0.3355, 0.1705, 0.9998], ["Si", 0.5028, 0.5054, 0.9992], ["Si", 0.6676, 0.8356, 0.9995], ["Si", 0.5015, 0.0004, 0.0006], ["Si", 0.6693, 0.3333, 0.0012], ["Si", 0.8355, 0.6693, 0.9987], ["Si", 0.8368, 0.1676, 0.0009], ["C", 0.1688, 0.6675, 0.0131], ["C", 0.334, 0.0017, 0.0129], ["C", 0.1663, 0.1664, 0.0126], ["C", 0.3356, 0.4996, 0.0138], ["C", 0.5001, 0.833, 0.0138], ["C", 0.5026, 0.3372, 0.0133], ["C", 0.6685, 0.6695, 0.0133], ["C", 0.8335, 0.0001, 0.0136], ["C", 0.6684, 0.1666, 0.0142], ["C", 0.8358, 0.5018, 0.0136], ["C", 0.0022, 0.8353, 0.0124], ["C", 0.0018, 0.3352, 0.0139], ["Si", 0.1668, 0.6668, 0.0534], ["Si", 0.3329, 0.0001, 0.0533], ["Si", 0.1661, 0.1661, 0.053], ["Si", 0.3338, 0.4998, 0.0537], ["Si", 0.5001, 0.8331, 0.0537], ["Si", 0.5003, 0.3344, 0.0536], ["Si", 0.6671, 0.6673, 0.0534], ["Si", 0.8335, 0.9996, 0.0535], ["Si", 0.6671, 0.1666, 0.054], ["Si", 0.8341, 0.5007, 0.0536], ["Si", 0.0004, 0.8339, 0.0528], ["Si", 0.0004, 0.3338, 0.0537], ["C", 0.1667, 0.5, 0.0672], ["C", 0.3333, 0.8333, 0.0672], ["C", 0.1667, 1.0, 0.0672], ["C", 0.3333, 0.3333, 0.0672], ["C", 0.5, 0.6667, 0.0672], ["C", 0.5, 0.1667, 0.0672], ["C", 0.6667, 0.5, 0.0672], ["C", 0.8333, 0.8333, 0.0672], ["C", 0.6667, 1.0, 0.0672], ["C", 0.8333, 0.3333, 0.0672], ["C", 0.0, 0.6667, 0.0672], ["C", 0.0, 0.1667, 0.0672], ["Si", 0.1667, 0.5, 0.1077], ["Si", 0.3333, 0.8333, 0.1077], ["Si", 0.1667, 1.0, 0.1077], ["Si", 0.3333, 0.3333, 0.1077], ["Si", 0.5, 0.6667, 0.1077], ["Si", 0.5, 0.1667, 0.1077], ["Si", 0.6667, 0.5, 0.1077], ["Si", 0.8333, 0.8333, 0.1077], ["Si", 0.6667, 1.0, 0.1077], ["Si", 0.8333, 0.3333, 0.1077], ["Si", 0.0, 0.6667, 0.1077], ["Si", 0.0, 0.1667, 0.1077], ["C", 0.1667, 0.6667, 0.1212], ["C", 0.3333, 0.0, 0.1212], ["C", 0.1667, 0.1667, 0.1212], ["C", 0.3333, 0.5, 0.1212], ["C", 0.5, 0.8333, 0.1212], ["C", 0.5, 0.3333, 0.1212], ["C", 0.6667, 0.6667, 0.1212], ["C", 0.8333, 0.0, 0.1212], ["C", 0.6667, 0.1667, 0.1212], ["C", 0.8333, 0.5, 0.1212], ["C", 0.0, 0.8333, 0.1212], ["C", 0.0, 0.3333, 0.1212], ["Si", 0.1667, 0.6667, 0.1616], ["Si", 0.3333, 0.0, 0.1616], ["Si", 0.1667, 0.1667, 0.1616], ["Si", 0.3333, 0.5, 0.1616], ["Si", 0.5, 0.8333, 0.1616], ["Si", 0.5, 0.3333, 0.1616], ["Si", 0.6667, 0.6667, 0.1616], ["Si", 0.8333, 0.0, 0.1616], ["Si", 0.6667, 0.1667, 0.1616], ["Si", 0.8333, 0.5, 0.1616], ["Si", 0.0, 0.8333, 0.1616], ["Si", 0.0, 0.3333, 0.1616], ["C", 1.0, 0.5, 0.175], ["C", 0.1667, 0.8333, 0.175], ["C", 0.0, 0.0, 0.175], ["C", 0.1667, 0.3333, 0.175], ["C", 0.3333, 0.6667, 0.175], ["C", 0.3333, 0.1667, 0.175], ["C", 0.5, 0.5, 0.175], ["C", 0.6667, 0.8333, 0.175], ["C", 0.5, 1.0, 0.175], ["C", 0.6667, 0.3333, 0.175], ["C", 0.8333, 0.6667, 0.175], ["C", 0.8333, 0.1667, 0.175], ["Si", 1.0, 0.5, 0.2155], ["Si", 0.1667, 0.8333, 0.2155], ["Si", 0.0, 0.0, 0.2155], ["Si", 0.1667, 0.3333, 0.2155], ["Si", 0.3333, 0.6667, 0.2155], ["Si", 0.3333, 0.1667, 0.2155], ["Si", 0.5, 0.5, 0.2155], ["Si", 0.6667, 0.8333, 0.2155], ["Si", 0.5, 1.0, 0.2155], ["Si", 0.6667, 0.3333, 0.2155], ["Si", 0.8333, 0.6667, 0.2155], ["Si", 0.8333, 0.1667, 0.2155], ["C", 0.1667, 0.6667, 0.229], ["C", 0.3333, 0.0, 0.229], ["C", 0.1667, 0.1667, 0.229], ["C", 0.3333, 0.5, 0.229], ["C", 0.5, 0.8333, 0.229], ["C", 0.5, 0.3333, 0.229], ["C", 0.6667, 0.6667, 0.229], ["C", 0.8333, 0.0, 0.229], ["C", 0.6667, 0.1667, 0.229], ["C", 0.8333, 0.5, 0.229], ["C", 0.0, 0.8333, 0.229], ["C", 0.0, 0.3333, 0.229], ["H", 0.1667, 0.6667, 0.2519], ["H", 0.3333, 0.0, 0.2519], ["H", 0.1667, 0.1667, 0.2519], ["H", 0.3333, 0.5, 0.2519], ["H", 0.5, 0.8333, 0.2519], ["H", 0.5, 0.3333, 0.2519], ["H", 0.6667, 0.6667, 0.2519], ["H", 0.8333, 0.0, 0.2519], ["H", 0.6667, 0.1667, 0.2519], ["H", 0.8333, 0.5, 0.2519], ["H", 0.0, 0.8333, 0.2519], ["H", 0.0, 0.3333, 0.2519], ["In", 0.5108, 0.6966, 0.9334], ["In", 0.0563, 0.064, 0.882], ["O", 0.6948, 0.4328, 0.7767], ["O", 0.139, 0.2799, 0.6984], ["O", 0.6621, 0.842, 0.9646], ["O", 0.8657, 0.7193, 0.7576], ["O", 0.3852, 0.0129, 0.8671], ["O", 0.6664, 0.9371, 0.7566], ["O", 0.5072, 0.002, 0.9663], ["O", 0.1862, 0.9277, 0.7815], ["In", 0.6371, 0.2551, 0.8918], ["In", 0.8277, 0.006, 0.9361], ["O", 0.4818, 0.8298, 0.8516], ["O", 0.2613, 0.8328, 0.8267], ["O", 0.0267, 0.1951, 0.7511], ["O", 0.114, 0.2577, 0.8158], ["O", 0.7137, 0.5031, 0.7209], ["O", 0.3382, 0.6545, 0.9654], ["N", 0.8177, 0.6582, 0.6225], ["Si", 0.3804, 0.1461, 0.8508], ["O", 0.5213, 0.8572, 0.6676], ["In", 0.4605, 0.7489, 0.81], ["O", 0.1092, 0.502, 0.909], ["O", 0.1962, 0.4678, 0.8558], ["O", 0.301, 0.5715, 0.6764], ["O", 0.3591, 0.2321, 0.7599], ["Si", 0.8096, 0.5044, 0.6337], ["O", 0.491, 0.3045, 0.6938], ["O", 0.5886, 0.5916, 0.7641], ["Si", 0.2363, 0.4219, 0.8246], ["In", 0.8405, 0.3269, 0.9395], ["O", 0.1177, 0.6282, 0.7668], ["N", 0.9684, 0.5128, 0.6229], ["O", 0.8321, 0.18, 0.6215], ["O", 0.9819, 0.9991, 0.9633], ["O", 0.0072, 0.5023, 0.9644], ["In", 0.135, 0.5319, 0.6481], ["O", 0.4165, 0.8275, 0.9214], ["N", 0.7925, 0.4601, 0.9106], ["O", 0.9748, 0.5202, 0.8597], ["Si", 0.351, 0.1738, 0.9312], ["O", 0.1584, 0.3438, 0.6245], ["O", 0.5164, 0.0023, 0.6194], ["O", 0.183, 0.867, 0.623], ["O", 0.409, 0.7378, 0.7593], ["Si", 0.6187, 0.4685, 0.6893], ["O", 0.6585, 0.8234, 0.622], ["O", 0.9452, 0.8436, 0.8738], ["In", 0.3466, 0.7662, 0.6959], ["O", 0.2237, 0.7234, 0.8775], ["O", 0.6008, 0.1231, 0.7474], ["O", 0.3765, 0.0424, 0.9228], ["In", 0.1104, 0.1924, 0.6571], ["O", 0.3247, 0.6667, 0.6212], ["O", 0.5093, 0.5187, 0.9638], ["Si", 0.3178, 0.9575, 0.802], ["O", 0.1687, 0.3443, 0.9654], ["Si", 0.3449, 0.8497, 0.8579], ["In", 0.888, 0.4553, 0.7013], ["In", 0.8095, 0.1723, 0.76], ["O", 0.673, 0.3297, 0.9664], ["O", 0.8298, 0.6646, 0.9645], ["In", 0.9837, 0.8755, 0.6942], ["O", 0.9388, 0.3466, 0.6694], ["O", 0.455, 0.9474, 0.7887], ["O", 0.8857, 0.0767, 0.6672], ["In", 0.8332, 0.8378, 0.6457], ["O", 0.9754, 0.1734, 0.9071], ["O", 0.8384, 0.1712, 0.8032], ["Si", 0.5275, 0.9985, 0.6534], ["Si", 0.249, 0.5915, 0.7659], ["O", 0.6983, 0.8325, 0.9068], ["O", 0.3303, 0.1533, 0.6221], ["O", 0.2584, 0.1799, 0.8615], ["O", 0.3496, 0.1885, 0.9653], ["O", 0.1202, 0.9796, 0.7281], ["In", 0.1908, 0.6798, 0.94], ["In", 0.4851, 0.3893, 0.7898], ["O", 0.8437, 0.1712, 0.966], ["Si", 0.4975, 0.9975, 0.9318], ["In", 0.1368, 0.0931, 0.7656], ["In", 0.176, 0.3419, 0.9231], ["O", 0.9543, 0.0006, 0.7938], ["N", 0.2747, 0.5489, 0.7996], ["In", 0.7325, 0.8276, 0.8622], ["O", 0.665, 0.7861, 0.8171], ["N", 0.665, 0.1155, 0.9178], ["In", 0.9565, 0.6061, 0.8083], ["O", 0.0025, 0.0111, 0.6215], ["N", 0.3686, 0.9153, 0.7291], ["Si", 0.832, 0.1858, 0.6561], ["O", 0.3834, 0.003, 0.664], ["O", 0.38, 0.5093, 0.9066], ["N", 0.1267, 0.6903, 0.6827], ["O", 0.2174, 0.474, 0.7408], ["In", 0.479, 0.6413, 0.6485], ["O", 0.5371, 0.2901, 0.8569], ["O", 0.9027, 0.0498, 0.848], ["Si", 0.1219, 0.546, 0.8746], ["In", 0.7569, 0.8217, 0.7772], ["Si", 0.9447, 0.1192, 0.8161], ["In", 0.668, 0.4944, 0.942], ["Si", 0.2636, 0.0119, 0.6432], ["O", 0.3944, 0.4251, 0.8286], ["In", 0.1346, 0.8002, 0.7431], ["O", 0.6766, 0.3539, 0.62], ["O", 0.6701, 0.6039, 0.8663], ["O", 0.4873, 0.3174, 0.9153], ["Si", 0.7188, 0.5596, 0.7541], ["Si", 0.5033, 0.9339, 0.754], ["O", 0.7575, 0.4772, 0.6688], ["In", 0.4646, 0.4367, 0.875], ["O", 0.3753, 0.1176, 0.8162], ["O", 0.1688, 0.0377, 0.6673], ["N", 0.0347, 0.683, 0.7025], ["O", 0.1734, 0.8297, 0.9637], ["In", 0.4312, 0.1458, 0.7242], ["O", 0.6685, 0.1391, 0.6665], ["O", 0.4858, 0.4935, 0.6214], ["O", 0.2064, 0.1579, 0.9175], ["In", 0.8699, 0.6256, 0.8802], ["O", 0.5966, 0.5987, 0.6802], ["O", 0.9347, 0.335, 0.7288], ["Si", 0.0886, 0.3229, 0.7265]]}, "structure_after_r2scan": {"lattice_angstrom": [[9.228, 5.328, 0.0], [-9.228, 5.328, 0.0], [0.0, 0.0, 46.736]], "sites_fractional": [["Si", 0.9927, 0.5013, 0.587], ["Si", 0.1676, 0.8364, 0.5873], ["Si", 0.9998, 0.0012, 0.5858], ["Si", 0.1658, 0.3358, 0.5868], ["Si", 0.331, 0.6655, 0.5863], ["Si", 0.3334, 0.1649, 0.5865], ["Si", 0.4966, 0.4974, 0.5869], ["Si", 0.6646, 0.8295, 0.587], ["Si", 0.5026, 0.9981, 0.5855], ["Si", 0.6648, 0.3337, 0.5851], ["Si", 0.8296, 0.6665, 0.5865], ["Si", 0.8326, 0.1681, 0.586], ["C", 0.1642, 0.6677, 0.5741], ["C", 0.3348, 0.9996, 0.5732], ["C", 0.1675, 0.1688, 0.5737], ["C", 0.3311, 0.4996, 0.5729], ["C", 0.4994, 0.8311, 0.5731], ["C", 0.4969, 0.331, 0.5732], ["C", 0.664, 0.6652, 0.5728], ["C", 0.8313, 0.9995, 0.5735], ["C", 0.6661, 0.1668, 0.5728], ["C", 0.8299, 0.5008, 0.5719], ["C", 0.9998, 0.8338, 0.5735], ["C", 0.9992, 0.3354, 0.5735], ["Si", 0.166, 0.6668, 0.533], ["Si", 0.3336, 0.9998, 0.5326], ["Si", 0.1671, 0.1675, 0.5327], ["Si", 0.3328, 0.4998, 0.5326], ["Si", 0.5, 0.8324, 0.5326], ["Si", 0.4992, 0.3329, 0.5326], ["Si", 0.666, 0.6663, 0.5326], ["Si", 0.8325, 0.9994, 0.5327], ["Si", 0.6666, 0.1667, 0.5324], ["Si", 0.8329, 0.5005, 0.5321], ["Si", 0.9998, 0.8329, 0.5328], ["Si", 0.0001, 0.3341, 0.5328], ["C", 0.1667, 0.5, 0.5191], ["C", 0.3333, 0.8333, 0.5191], ["C", 0.1667, 1.0, 0.5191], ["C", 0.3333, 0.3333, 0.5191], ["C", 0.5, 0.6667, 0.5191], ["C", 0.5, 0.1667, 0.5191], ["C", 0.6667, 0.5, 0.5191], ["C", 0.8333, 0.8333, 0.5191], ["C", 0.6667, 1.0, 0.5191], ["C", 0.8333, 0.3333, 0.5191], ["C", 0.0, 0.6667, 0.5191], ["C", 0.0, 0.1667, 0.5191], ["Si", 0.1667, 0.5, 0.4786], ["Si", 0.3333, 0.8333, 0.4786], ["Si", 0.1667, 1.0, 0.4786], ["Si", 0.3333, 0.3333, 0.4786], ["Si", 0.5, 0.6667, 0.4786], ["Si", 0.5, 0.1667, 0.4786], ["Si", 0.6667, 0.5, 0.4786], ["Si", 0.8333, 0.8333, 0.4786], ["Si", 0.6667, 1.0, 0.4786], ["Si", 0.8333, 0.3333, 0.4786], ["Si", 0.0, 0.6667, 0.4786], ["Si", 0.0, 0.1667, 0.4786], ["C", 0.1667, 0.6667, 0.4651], ["C", 0.3333, 0.0, 0.4651], ["C", 0.1667, 0.1667, 0.4651], ["C", 0.3333, 0.5, 0.4651], ["C", 0.5, 0.8333, 0.4651], ["C", 0.5, 0.3333, 0.4651], ["C", 0.6667, 0.6667, 0.4651], ["C", 0.8333, 0.0, 0.4651], ["C", 0.6667, 0.1667, 0.4651], ["C", 0.8333, 0.5, 0.4651], ["C", 0.0, 0.8333, 0.4651], ["C", 0.0, 0.3333, 0.4651], ["Si", 0.1667, 0.6667, 0.4247], ["Si", 0.3333, 0.0, 0.4247], ["Si", 0.1667, 0.1667, 0.4247], ["Si", 0.3333, 0.5, 0.4247], ["Si", 0.5, 0.8333, 0.4247], ["Si", 0.5, 0.3333, 0.4247], ["Si", 0.6667, 0.6667, 0.4247], ["Si", 0.8333, 0.0, 0.4247], ["Si", 0.6667, 0.1667, 0.4247], ["Si", 0.8333, 0.5, 0.4247], ["Si", 0.0, 0.8333, 0.4247], ["Si", 0.0, 0.3333, 0.4247], ["C", 1.0, 0.5, 0.4114], ["C", 0.1667, 0.8333, 0.4114], ["C", 0.0, 0.0, 0.4114], ["C", 0.1667, 0.3333, 0.4114], ["C", 0.3333, 0.6667, 0.4114], ["C", 0.3333, 0.1667, 0.4114], ["C", 0.5, 0.5, 0.4114], ["C", 0.6667, 0.8333, 0.4114], ["C", 0.5, 1.0, 0.4114], ["C", 0.6667, 0.3333, 0.4114], ["C", 0.8333, 0.6667, 0.4114], ["C", 0.8333, 0.1667, 0.4114], ["Si", 1.0, 0.5, 0.3709], ["Si", 0.1667, 0.8333, 0.3709], ["Si", 0.0, 0.0, 0.3709], ["Si", 0.1667, 0.3333, 0.3709], ["Si", 0.3333, 0.6667, 0.3709], ["Si", 0.3333, 0.1667, 0.3709], ["Si", 0.5, 0.5, 0.3709], ["Si", 0.6667, 0.8333, 0.3709], ["Si", 0.5, 1.0, 0.3709], ["Si", 0.6667, 0.3333, 0.3709], ["Si", 0.8333, 0.6667, 0.3709], ["Si", 0.8333, 0.1667, 0.3709], ["C", 0.1667, 0.6667, 0.3574], ["C", 0.3333, 0.0, 0.3574], ["C", 0.1667, 0.1667, 0.3574], ["C", 0.3333, 0.5, 0.3574], ["C", 0.5, 0.8333, 0.3574], ["C", 0.5, 0.3333, 0.3574], ["C", 0.6667, 0.6667, 0.3574], ["C", 0.8333, 0.0, 0.3574], ["C", 0.6667, 0.1667, 0.3574], ["C", 0.8333, 0.5, 0.3574], ["C", 0.0, 0.8333, 0.3574], ["C", 0.0, 0.3333, 0.3574], ["H", 0.1667, 0.6667, 0.3345], ["H", 0.3333, 0.0, 0.3345], ["H", 0.1667, 0.1667, 0.3345], ["H", 0.3333, 0.5, 0.3345], ["H", 0.5, 0.8333, 0.3345], ["H", 0.5, 0.3333, 0.3345], ["H", 0.6667, 0.6667, 0.3345], ["H", 0.8333, 0.0, 0.3345], ["H", 0.6667, 0.1667, 0.3345], ["H", 0.8333, 0.5, 0.3345], ["H", 0.0, 0.8333, 0.3345], ["H", 0.0, 0.3333, 0.3345], ["Si", 0.0011, 0.4996, 0.0002], ["Si", 0.1673, 0.8324, 0.9982], ["Si", 0.9988, 0.9988, 0.9975], ["Si", 0.1673, 0.3334, 0.9994], ["Si", 0.3346, 0.6632, 0.0008], ["Si", 0.3339, 0.1685, 0.9998], ["Si", 0.5024, 0.5038, 0.9995], ["Si", 0.6665, 0.8337, 0.0003], ["Si", 0.5006, 0.9984, 0.0007], ["Si", 0.6686, 0.3307, 0.0015], ["Si", 0.8357, 0.6688, 0.9991], ["Si", 0.8364, 0.1651, 0.0012], ["C", 0.168, 0.6663, 0.0129], ["C", 0.3337, 0.0007, 0.0125], ["C", 0.1662, 0.1656, 0.0125], ["C", 0.3349, 0.4982, 0.0136], ["C", 0.4993, 0.8317, 0.0138], ["C", 0.5016, 0.3349, 0.0127], ["C", 0.6683, 0.6679, 0.0133], ["C", 0.8338, 0.9982, 0.0135], ["C", 0.6678, 0.1643, 0.014], ["C", 0.8348, 0.5004, 0.0134], ["C", 0.0024, 0.8343, 0.0123], ["C", 0.0011, 0.3338, 0.0137], ["Si", 0.1667, 0.6666, 0.0535], ["Si", 0.3327, 0.9999, 0.0533], ["Si", 0.1662, 0.166, 0.0532], ["Si", 0.3339, 0.4995, 0.0538], ["Si", 0.4999, 0.8329, 0.054], ["Si", 0.5001, 0.334, 0.0536], ["Si", 0.667, 0.667, 0.0536], ["Si", 0.8336, 0.9994, 0.0537], ["Si", 0.6669, 0.1661, 0.0541], ["Si", 0.8339, 0.5005, 0.0537], ["Si", 0.0006, 0.8338, 0.053], ["Si", 0.0003, 0.3336, 0.0538], ["C", 0.1667, 0.5, 0.0672], ["C", 0.3333, 0.8333, 0.0672], ["C", 0.1667, 1.0, 0.0672], ["C", 0.3333, 0.3333, 0.0672], ["C", 0.5, 0.6667, 0.0672], ["C", 0.5, 0.1667, 0.0672], ["C", 0.6667, 0.5, 0.0672], ["C", 0.8333, 0.8333, 0.0672], ["C", 0.6667, 1.0, 0.0672], ["C", 0.8333, 0.3333, 0.0672], ["C", 0.0, 0.6667, 0.0672], ["C", 0.0, 0.1667, 0.0672], ["Si", 0.1667, 0.5, 0.1077], ["Si", 0.3333, 0.8333, 0.1077], ["Si", 0.1667, 1.0, 0.1077], ["Si", 0.3333, 0.3333, 0.1077], ["Si", 0.5, 0.6667, 0.1077], ["Si", 0.5, 0.1667, 0.1077], ["Si", 0.6667, 0.5, 0.1077], ["Si", 0.8333, 0.8333, 0.1077], ["Si", 0.6667, 1.0, 0.1077], ["Si", 0.8333, 0.3333, 0.1077], ["Si", 0.0, 0.6667, 0.1077], ["Si", 0.0, 0.1667, 0.1077], ["C", 0.1667, 0.6667, 0.1212], ["C", 0.3333, 0.0, 0.1212], ["C", 0.1667, 0.1667, 0.1212], ["C", 0.3333, 0.5, 0.1212], ["C", 0.5, 0.8333, 0.1212], ["C", 0.5, 0.3333, 0.1212], ["C", 0.6667, 0.6667, 0.1212], ["C", 0.8333, 0.0, 0.1212], ["C", 0.6667, 0.1667, 0.1212], ["C", 0.8333, 0.5, 0.1212], ["C", 0.0, 0.8333, 0.1212], ["C", 0.0, 0.3333, 0.1212], ["Si", 0.1667, 0.6667, 0.1616], ["Si", 0.3333, 0.0, 0.1616], ["Si", 0.1667, 0.1667, 0.1616], ["Si", 0.3333, 0.5, 0.1616], ["Si", 0.5, 0.8333, 0.1616], ["Si", 0.5, 0.3333, 0.1616], ["Si", 0.6667, 0.6667, 0.1616], ["Si", 0.8333, 0.0, 0.1616], ["Si", 0.6667, 0.1667, 0.1616], ["Si", 0.8333, 0.5, 0.1616], ["Si", 0.0, 0.8333, 0.1616], ["Si", 0.0, 0.3333, 0.1616], ["C", 1.0, 0.5, 0.175], ["C", 0.1667, 0.8333, 0.175], ["C", 0.0, 0.0, 0.175], ["C", 0.1667, 0.3333, 0.175], ["C", 0.3333, 0.6667, 0.175], ["C", 0.3333, 0.1667, 0.175], ["C", 0.5, 0.5, 0.175], ["C", 0.6667, 0.8333, 0.175], ["C", 0.5, 1.0, 0.175], ["C", 0.6667, 0.3333, 0.175], ["C", 0.8333, 0.6667, 0.175], ["C", 0.8333, 0.1667, 0.175], ["Si", 1.0, 0.5, 0.2155], ["Si", 0.1667, 0.8333, 0.2155], ["Si", 0.0, 0.0, 0.2155], ["Si", 0.1667, 0.3333, 0.2155], ["Si", 0.3333, 0.6667, 0.2155], ["Si", 0.3333, 0.1667, 0.2155], ["Si", 0.5, 0.5, 0.2155], ["Si", 0.6667, 0.8333, 0.2155], ["Si", 0.5, 1.0, 0.2155], ["Si", 0.6667, 0.3333, 0.2155], ["Si", 0.8333, 0.6667, 0.2155], ["Si", 0.8333, 0.1667, 0.2155], ["C", 0.1667, 0.6667, 0.229], ["C", 0.3333, 0.0, 0.229], ["C", 0.1667, 0.1667, 0.229], ["C", 0.3333, 0.5, 0.229], ["C", 0.5, 0.8333, 0.229], ["C", 0.5, 0.3333, 0.229], ["C", 0.6667, 0.6667, 0.229], ["C", 0.8333, 0.0, 0.229], ["C", 0.6667, 0.1667, 0.229], ["C", 0.8333, 0.5, 0.229], ["C", 0.0, 0.8333, 0.229], ["C", 0.0, 0.3333, 0.229], ["H", 0.1667, 0.6667, 0.2519], ["H", 0.3333, 0.0, 0.2519], ["H", 0.1667, 0.1667, 0.2519], ["H", 0.3333, 0.5, 0.2519], ["H", 0.5, 0.8333, 0.2519], ["H", 0.5, 0.3333, 0.2519], ["H", 0.6667, 0.6667, 0.2519], ["H", 0.8333, 0.0, 0.2519], ["H", 0.6667, 0.1667, 0.2519], ["H", 0.8333, 0.5, 0.2519], ["H", 0.0, 0.8333, 0.2519], ["H", 0.0, 0.3333, 0.2519], ["In", 0.5037, 0.6859, 0.9351], ["In", 0.0534, 0.04, 0.8825], ["O", 0.6973, 0.429, 0.778], ["O", 0.1105, 0.2101, 0.6987], ["O", 0.6593, 0.8371, 0.965], ["O", 0.8729, 0.7145, 0.7583], ["O", 0.3974, 0.9873, 0.8677], ["O", 0.653, 0.9191, 0.7544], ["O", 0.5043, 0.9954, 0.9661], ["O", 0.1862, 0.8978, 0.7838], ["In", 0.634, 0.2451, 0.8928], ["In", 0.8243, 0.9934, 0.9375], ["O", 0.479, 0.7865, 0.8553], ["O", 0.2749, 0.7999, 0.8281], ["O", 0.9867, 0.1168, 0.7483], ["O", 0.1068, 0.2379, 0.8148], ["O", 0.7267, 0.4983, 0.7212], ["O", 0.3359, 0.6526, 0.9655], ["N", 0.8214, 0.6536, 0.6235], ["Si", 0.3709, 0.107, 0.8505], ["O", 0.5132, 0.8418, 0.669], ["In", 0.4509, 0.7174, 0.8126], ["O", 0.0936, 0.4746, 0.9086], ["O", 0.1857, 0.4511, 0.8538], ["O", 0.3033, 0.5471, 0.6765], ["O", 0.3529, 0.2214, 0.7632], ["Si", 0.8115, 0.4972, 0.634], ["O", 0.4962, 0.3007, 0.6964], ["O", 0.5947, 0.5857, 0.7627], ["Si", 0.2303, 0.4014, 0.8239], ["In", 0.8397, 0.3187, 0.9406], ["O", 0.1043, 0.5886, 0.7642], ["N", 0.9697, 0.505, 0.6235], ["O", 0.8324, 0.1723, 0.6208], ["O", 0.9884, 0.9989, 0.9631], ["O", 0.0039, 0.4996, 0.9643], ["In", 0.1411, 0.521, 0.647], ["O", 0.4135, 0.8212, 0.9203], ["N", 0.7923, 0.4499, 0.911], ["O", 0.9675, 0.5026, 0.8586], ["Si", 0.3582, 0.1748, 0.9311], ["O", 0.1609, 0.3424, 0.623], ["O", 0.5155, 0.9932, 0.6204], ["O", 0.1842, 0.8601, 0.6231], ["O", 0.3724, 0.6675, 0.7454], ["Si", 0.6254, 0.463, 0.6903], ["O", 0.6634, 0.8189, 0.6226], ["O", 0.9348, 0.8219, 0.8743], ["In", 0.3689, 0.7309, 0.7025], ["O", 0.2144, 0.6991, 0.8788], ["O", 0.597, 0.1244, 0.7523], ["O", 0.3841, 0.0446, 0.9218], ["In", 0.1139, 0.1816, 0.6517], ["O", 0.3279, 0.6612, 0.6214], ["O", 0.5099, 0.5164, 0.9636], ["Si", 0.3202, 0.923, 0.8033], ["O", 0.1677, 0.3439, 0.9653], ["Si", 0.3502, 0.8211, 0.8613], ["In", 0.8762, 0.4173, 0.7008], ["In", 0.8011, 0.1528, 0.7624], ["O", 0.6729, 0.3247, 0.9663], ["O", 0.8339, 0.6674, 0.9645], ["In", 0.9917, 0.9528, 0.7005], ["O", 0.9449, 0.3258, 0.669], ["O", 0.4394, 0.8926, 0.7864], ["O", 0.883, 0.0558, 0.6647], ["In", 0.8418, 0.8321, 0.6465], ["O", 0.9746, 0.1481, 0.9073], ["O", 0.8312, 0.1473, 0.8047], ["Si", 0.5215, 0.9845, 0.6545], ["Si", 0.232, 0.5452, 0.7623], ["O", 0.6924, 0.8117, 0.9081], ["O", 0.3256, 0.1471, 0.6223], ["O", 0.217, 0.0928, 0.8529], ["O", 0.3398, 0.1821, 0.9646], ["O", 0.156, 0.9862, 0.7305], ["In", 0.1845, 0.6706, 0.9411], ["In", 0.4847, 0.391, 0.7899], ["O", 0.8442, 0.1643, 0.9661], ["Si", 0.4977, 0.9902, 0.9318], ["In", 0.1376, 0.0705, 0.7711], ["In", 0.1689, 0.3253, 0.9236], ["O", 0.95, 0.9769, 0.7967], ["N", 0.2787, 0.5245, 0.7966], ["In", 0.7226, 0.8086, 0.864], ["O", 0.6614, 0.7746, 0.8165], ["N", 0.6669, 0.1058, 0.9179], ["In", 0.9497, 0.5776, 0.8086], ["O", 0.0048, 0.0036, 0.6208], ["N", 0.3763, 0.9079, 0.7288], ["Si", 0.83, 0.1685, 0.655], ["O", 0.3833, 1.0, 0.6645], ["O", 0.371, 0.5007, 0.9063], ["N", 0.1432, 0.6664, 0.6846], ["O", 0.1776, 0.3952, 0.7442], ["In", 0.485, 0.6361, 0.6478], ["O", 0.5074, 0.2626, 0.8601], ["O", 0.8947, 0.032, 0.8498], ["Si", 0.1104, 0.5222, 0.8748], ["In", 0.7538, 0.8117, 0.7768], ["Si", 0.9387, 0.0969, 0.8181], ["In", 0.6753, 0.4946, 0.9435], ["Si", 0.2634, 0.0045, 0.6432], ["O", 0.3859, 0.404, 0.8296], ["In", 0.1413, 0.7827, 0.7432], ["O", 0.6772, 0.3496, 0.6201], ["O", 0.6667, 0.5852, 0.864], ["O", 0.4985, 0.3218, 0.9171], ["Si", 0.7276, 0.5544, 0.7543], ["Si", 0.5103, 0.9455, 0.7533], ["O", 0.7597, 0.4652, 0.6694], ["In", 0.4673, 0.4289, 0.8779], ["O", 0.4002, 0.0847, 0.8165], ["O", 0.165, 0.028, 0.6668], ["N", 0.0573, 0.6388, 0.7042], ["O", 0.1731, 0.8278, 0.9633], ["In", 0.3987, 0.1244, 0.7236], ["O", 0.6695, 0.123, 0.6671], ["O", 0.4861, 0.486, 0.6212], ["O", 0.2294, 0.1677, 0.9116], ["In", 0.8653, 0.6096, 0.8806], ["O", 0.6047, 0.5938, 0.6805], ["O", 0.911, 0.2796, 0.7266], ["Si", 0.0578, 0.2577, 0.7265]]}, "definitions": "The barrier for holes is the channel's valence edge less the insulator's, and that for electrons is the insulator's conduction edge less the channel's. By our own rule, the glass's valence edge passes over one filled level for every 20 anions, which in oxides usually puts it 0.2 to 0.7 eV under the highest, and with nitrogen can put it further. Its conduction edge passes over up to as many empty levels that are spread over fewer than ten atoms.", "notes_on_the_results": {"known_limit": "Against 12 measured cases on GaN and SiC, ten of this method's conduction edges were within about 0.8 eV, as often high as low. MgO's was about 3 eV too low, and that of an oxide of Al and Ti 1.5 eV too high. So a change in the barrier for electrons between insulators was no better than predicting none. "}, "run_times": ["r²SCAN and HSE06 on the channel's crystal (8 atoms): 8 s on 16 vCPUs (Intel Xeon).", "melt, quench and vibrations of the glass with PET-MAD, 6 runs (118 atoms): 2,722 to 3,165 s each on 4 vCPUs (AMD EPYC).", "r²SCAN relaxation of the glass in the DFT code, 6 runs (118 atoms): 154 to 590 s each on 16 vCPUs (AMD EPYC, Intel Xeon).", "levels of the glass in the DFT code, once with HSE06 and twice with dielectric-dependent PBE0, 6 runs (118 atoms): 252 to 727 s each on 16 vCPUs (AMD EPYC).", "melt and quench of the insulator on the channel with PET-MAD, 10 runs (292 atoms): 660 to 3,371 s each on 16 vCPUs (AMD EPYC, Intel Xeon).", "r²SCAN relaxation of the stack in the DFT code, 10 runs (388 atoms): 188 to 518 s each on 16 vCPUs (AMD EPYC, Intel Xeon)."]}